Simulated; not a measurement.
{"formula": "Zr6IrSn2", "space_group": "P-62m", "property": "orbital make-up of the electronic states", "method": {"name": "r²SCAN, with Löwdin's projections of the states", "program": "our DFT code", "known_error": "In our tests on 61 crystals, our DFT code and VASP agreed within 0.05 eV on a centre and 1 point on a share nine times in ten, but another choice of orbitals often changes a share by 10 to 60% of itself, and typically moves a centre by 0.1 eV, or by 0.3 for an early metal's d and 0.7 for a metal's p."}, "notes": ["Our DFT code projects the states on free atoms' orbitals, made orthogonal by Löwdin's method, and our own script averages over energy, so counts and shares are approximate.", "A shell's centre is the mean energy of the middle 80% of its filled states, over all its element's atoms, and its marks are the means around their 10% and 90% points. Its count includes its share of the bonds, so a formally empty shell has one too.", "Energies are from the Fermi level, and states are counted down to −12 eV, or −17 for Zr 4d, Sn 5s and Sn 5p. A shell may have gaps between its marks, so its centre is a mean and needn't be a level. Weight in a distant band can pull a mark far out, and the centre too.", "Densities of states are of both spins, and are converged to about 5%, except beside narrow peaks and in dips. Those at the Fermi level are averaged over about 0.1 eV, so beside a steep edge they take in its tail.", "The rest of the states lies in shells that aren't named, such as most elements' outer s, or in no orbital, as between the atoms. Most metals' empty p shells aren't projected on, so their neighbours' counts and shares take in part of that weight.", "These states are calculated without spin–orbit coupling, which would split Ir 5d and Sn 5p."], "structure": {"cell": {"a": 8.024, "c": 3.556}, "sites": [["Zr", "3f", 0.3989, 0, 0], ["Zr", "3g", 0.7496, 0, 0.5], ["Ir", "1a", 0, 0, 0], ["Sn", "2d", "1/3", "2/3", 0.5]], "relaxed_in": "r²SCAN", "starting_structure": "a calculated one from the Alexandria database"}, "values": {"filled_shells": {"Zr 4d": {"electrons_per_atom": 3.1, "centre_eV": -1.63, "lower_mark_eV": -4.2, "upper_mark_eV": -0.2}, "Ir 5d": {"electrons_per_atom": 7.8, "centre_eV": -3.38, "lower_mark_eV": -4.1, "upper_mark_eV": -2.0}, "Sn 5s": {"electrons_per_atom": 1.3, "centre_eV": -7.84, "lower_mark_eV": -8.8, "upper_mark_eV": -5.1}, "Sn 5p": {"electrons_per_atom": 3.0, "centre_eV": -2.65, "lower_mark_eV": -4.3, "upper_mark_eV": -0.9}}, "states_at_the_fermi_level_per_eV_per_atom": 0.93, "mean_states_per_eV_per_atom_in_ranges_from_the_fermi_level": {"−1.5 to 0 eV": 1.02, "−0.3 to 0 eV": 1.18, "0 to 0.3 eV": 0.74, "0 to 1.5 eV": 0.65}, "shares_at_the_fermi_level_percent": {"Zr 4d": 78, "Sn 5p": 5, "Ir 5d": 5, "the rest": 12}, "states_at_the_fermi_level_per_eV_per_atom_of_its_element": {"Zr 4d": 1.08, "Ir 5d": 0.39, "Sn 5s": 0.011, "Sn 5p": 0.23}}, "ground_state": {"method": "r²SCAN", "program": "our DFT code", "energy_above_hull_meV_per_atom": 4, "magnetic_order": "none"}, "notes_on_the_results": {"notes": ["Within 1.5 eV of the Fermi level the density of states, per eV and atom and averaged over about 0.1 eV, is highest (1.38) at −0.65 eV. It stays above half of that from −1.28 to +0.23 eV. Within 1.5 eV of the Fermi level it is lowest (0.50) at the lower end of that range."]}, "run_times": {"this_property": ["Our DFT code, r²SCAN single point with density of states (9 atoms, 250 k-points, 1,900-point k-mesh for the density of states): 31 s on 16 vCPUs (AMD EPYC)."]}}